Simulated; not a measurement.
{"formula": "NaNpWO4(SO4)", "space_group": "C2", "property": "effective masses", "method": {"name": "r²SCAN without spin–orbit coupling or phonons, as the bare bands' conductivity masses, averaged over each edge's carriers at 300 K", "program": "The DFT code and BoltzTraP2 26.3.1"}, "notes": ["A carrier's mass is the harmonic mean over directions.", "The distance to the next band is the least at one k-point, among the states within 0.1 eV of the edge.", "The moments are held in their order, which a real crystal may have lost at 300 K. Another order, even of nearly the same energy, can halve or double a heavy mass.", "Values are capped at 50 mₑ. A heavier mass is only rough, and the interpolation's noise can make it far too light.", "In reality an actinide's 5f bands are much changed by spin–orbit coupling and by correlation, which are left out, so the figures for any edge that is made of them are only a rough guide.", "The remaining notes are on the crystal's structure and ground state.", "A partly filled 5f shell has several states in r²SCAN, and a calculation can end in one that is up to 0.1 eV per atom above the lowest, with another gap and another ranking of the magnetic orders. An order of the 5f electrons can distort a crystal far more here than it really does: in our tests it strained a cubic one by 3.5%.", "The ground state's moments on neptunium are the spins alone, without the orbital moments that spin–orbit coupling brings. The real moments on neptunium, and their order, may be quite different, or they may vanish.", "r²SCAN puts the filled 5f levels of neptunium too high and the empty ones too low, so the real gap may be much wider than r²SCAN's, as it was by 1.5 to 2 eV in our tests of three dioxides.", "With spin–orbit coupling a gap in r²SCAN is usually too narrow, so it needn't be nearer the real one than the gap without.", "r²SCAN can choose the wrong magnetic order, or give one to a crystal that really has none."], "caution": "Some of these results are doubtful; see the notes after them.", "values": {"electron_mass_mₑ": 5.7, "electron_masses_by_direction_mₑ": {"at 11° from the normal to the bc plane": 3.9, "along b": 5.0, "at 11° from c": 14}, "electron_density_of_states_mass_mₑ": 4.8, "effective_density_of_conduction_states_at_300_K_per_cm3": 2.6e+20, "distance_to_the_next_conduction_band_of_its_spin_eV": 0.11, "hole_mass_mₑ": "over 50", "hole_masses_by_direction_mₑ": {"along a": "over 50", "along b": "over 50", "normal to the ab plane": "over 50"}, "hole_density_of_states_mass_mₑ": 23, "effective_density_of_valence_states_at_300_K_per_cm3": 2.7e+21, "distance_to_the_next_valence_band_of_its_spin_eV": 0.04}, "structure": {"cell": {"a": 7.252, "b": 11.769, "c": 5.078, "beta": 134.12}, "sites": [["Na", "2a", 0, 0, 0], ["Np", "2b", 0, 0.2555, 0.5], ["W", "2a", 0, 0.5097, 0], ["S", "2b", 0, 0.7627, 0.5], ["O", "4c", 0.1257, 0.4252, 0.8649], ["O", "4c", 0.1303, 0.8332, 0.4268], ["O", "4c", 0.1978, 0.6918, 0.83], ["O", "4c", 0.2412, 0.0922, 0.6118]], "relaxed_in": "r²SCAN", "starting_structure": "a calculated one from the Open Quantum Materials Database"}, "ground_state": {"method": "r²SCAN", "program": "dft", "energy_above_hull_meV_per_atom": 30, "magnetic_order": "antiferromagnetic", "kind_of_order_is_decided_in_this_method": false}, "notes_on_the_results": {"notes": ["Holes: 60 mₑ along a, 69 along b and 570 normal to the ab plane, with a harmonic mean of 91. Their density-of-states mass, with all bands and valleys, is 22.7 mₑ. At the edge's own wavevector, the next band of its spin lies 0.11 eV lower. Among the states within 0.1 eV of the edge, that vertical distance falls to about 0.04 eV.", "The gap of these bands, 1.65 eV, is well under HSE06's, 3.12, so their edges may be other states than the real ones, or have other shapes.", "The magnetic cell is twice as large as the crystal's primitive cell. That folds the bands, so the next band can be the same one, brought from another wavevector.", "The remaining notes are on the crystal's structure and ground state.", "The crystal's relaxation began in space group I-4 with 12 atoms in the primitive cell, and didn't keep that symmetry.", "The magnetic order is undecided, since the lowest states are too close to rank with confidence.", "The gap depends on the order: in r²SCAN and on the same k-points, another state, with a net moment of 4.0 μB per formula unit, has a gap that is 0.17 eV narrower."], "on_the_method": {"known_error": "We have no test on magnets or on bands as narrow as its electrons' and holes', whose masses depend strongly on the functional, and whose real carriers often hop as small polarons."}}, "run_times": {"this_property": ["r²SCAN single point with band energies, 5 runs (24 atoms, 128 k-points, spin-polarised): from 4.5 min (bands at 1 k-point) to 16 min (bands at 320 k-points) on 16 vCPUs, summing to 50 min.", "BoltzTraP2, band interpolation and Boltzmann transport (24 atoms, 18 bands, 302 irreducible k-points): 7 s on 4 vCPUs (AMD EPYC).", "Together these used 13 vCPU-hours."]}}